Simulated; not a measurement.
{"material": "amorphous Al₇₈B₁₀Li₇Si₅ oxide", "family": "silicate glasses and oxynitrides", "design": {"base": "Al", "second": "Si", "second_percent": 5, "third": "Li", "third_percent": 7, "fourth": "B", "fourth_percent": 10, "nitrogen": 0}, "nominal_atomic_percent": {"Al": 31.77, "B": 4.07, "Li": 2.85, "O": 59.27, "Si": 2.04}, "method": "One cell of this glass, which learned potentials quenched from the melt and DFT then relaxed. One cell's values scatter about the glass's. Springs kept the hot anions from pairing. So fast a quench leaves more disorder than a real glass has, and the composition may really crystallise or unmix. VASP then calculated the cells in r²SCAN+rVV10 at one k-point, without spin. A cell counts as relaxed if no force is over 0.15 eV/Å. A learned potential proposes how the ions follow a strain or a field, and directions in which it slides are pinned. That can leave one cell's modulus a fifth too high. The moduli are Voigt's averages, an upper bound. Neighbours are counted within 1.32 times the cation's usual distance to its three nearest anions, and their means are over the cations. The mean bond length averages each kind of bond's median. The formation energy is from the elements' crystals and molecules, whose runs had their own cutoff and k-meshes, with no correction. The electrons' responses are plain r²SCAN's. The spectrum is of independent electrons on a finer mesh, with the empty bands raised by HSE06's shift. Tauc's line is fitted where α is 30,000 to 200,000 per cm, and no gap is given where it ends well below the cells' lowest transitions. The index is at 633 nm, from ε∞ in a finite field, with that spectrum's dispersion.", "check_against_measurements": {"summary": "Against measurements on dense films and bulk glasses of oxides and oxynitrides, this method's mean error, and its root-mean-square error in a change, were: density 1% low and 5% (45 cases); Young's modulus 18% low and 21% (29 cases); index 1% high and 3% (34 cases); dielectric constant κ 3% low and 37% (76 cases); Tauc gap 13% low and 23% (31 cases, and 1 with no value). Over amorphous materials of all sorts, they were 1% high and 2% for 50 bond lengths, and 1% high and 13% for 53 coordination numbers. No formation energy or thermal conductivity was compared.", "properties": {"density": {"bar": "met", "least_change_taken_as_resolved": "12%"}, "Young's modulus": {"bar": "missed, with an error in a change of 21% (23% among films), against a bar of 11% and 64% for predicting no change", "least_change_taken_as_resolved": "26%"}, "refractive index": {"bar": "missed, with an error in a change of 4.1% among films, against a bar of 3.5% and 19% for predicting no change", "least_change_taken_as_resolved": "7%"}, "dielectric constant κ": {"bar": "missed, with an error in a change of 37% (45% among films), against a bar of 15% and 90% for predicting no change", "least_change_taken_as_resolved": "45%"}, "Tauc gap": {"bar": "missed, with an error in a change of 23%, against a bar of 9% and 39% for predicting no change", "least_change_taken_as_resolved": "26%"}, "mean bond length": {"bar": "missed, with an error in a change of 2.7% among films, against a bar of 2% and 22% for predicting no change", "least_change_taken_as_resolved": "4%"}, "mean coordination number": {"bar": "missed, with an error in a change of 13% (15% among films), against a bar of 10% and 69% for predicting no change", "least_change_taken_as_resolved": "17%"}}}, "atoms_in_the_cell": {"Al": 33, "B": 4, "Li": 3, "O": 61, "Si": 2}, "density_g_per_cm3": 2.848, "youngs_modulus_gpa": 126.058, "mean_coordination": 4.31, "mean_bond_length_angstrom": 1.776, "formation_energy_ev_per_atom": -3.103, "static_dielectric_constant": 7.395, "refractive_index": 1.619, "tauc_gap_ev": 5.905, "bulk_modulus_gpa": 96.431, "shear_modulus_gpa": 49.16, "electronic_dielectric_constant": 2.587, "hse06_gap_between_levels_at_gamma_ev": 5.685, "failures": [], "structure_from_the_learned_potential": {"cubic_cell_side_angstrom": 10.508, "positions_angstrom": {"Al": [[9.158, 9.544, 0.651], [9.615, 10.332, 5.389], [8.198, 2.775, 7.49], [8.394, 6.33, 0.384], [2.743, 0.899, 2.765], [5.137, 2.067, 2.744], [0.566, 2.143, 6.645], [9.938, 5.348, 8.273], [4.25, 4.399, 0.802], [1.657, 3.581, 3.909], [6.345, 9.328, 9.468], [0.786, 8.092, 5.804], [6.146, 7.875, 7.064], [9.092, 8.089, 8.41], [4.377, 1.338, 10.399], [0.567, 9.833, 8.25], [8.471, 2.885, 4.818], [8.274, 1.358, 2.679], [3.586, 9.517, 5.2], [5.795, 3.588, 6.499], [1.129, 9.197, 2.908], [3.411, 1.997, 5.69], [0.511, 1.574, 1.318], [9.821, 5.686, 5.127], [6.478, 3.844, 9.81], [3.798, 10.267, 8.043], [4.592, 5.237, 3.511], [9.061, 3.358, 10.325], [9.534, 4.311, 2.476], [6.936, 5.655, 4.658], [5.717, 7.833, 3.869], [2.531, 6.65, 4.468], [8.779, 7.657, 2.589]], "B": [[7.996, 8.185, 4.807], [7.8, 1.07, 9.574], [2.451, 6.634, 1.744], [1.675, 1.864, 9.202]], "Li": [[3.247, 3.337, 8.416], [6.675, 10.385, 4.348], [3.031, 7.884, 7.674]], "O": [[6.581, 1.135, 2.88], [1.672, 6.565, 0.613], [2.854, 4.852, 4.111], [1.72, 2.522, 5.367], [2.007, 7.426, 2.815], [1.461, 2.562, 8.049], [5.493, 7.952, 10.087], [2.838, 4.317, 10.216], [10.082, 8.753, 2.072], [9.889, 9.346, 9.512], [8.995, 7.194, 4.377], [4.227, 2.982, 6.845], [5.171, 9.349, 4.533], [4.102, 1.114, 1.592], [9.168, 6.579, 9.338], [7.389, 8.557, 8.176], [10.469, 8.403, 7.308], [8.979, 1.096, 4.344], [3.605, 5.874, 1.81], [8.379, 3.083, 2.982], [5.099, 2.922, 10.426], [0.11, 4.429, 3.86], [9.397, 5.965, 6.8], [1.437, 0.079, 1.776], [0.911, 6.467, 5.195], [9.366, 3.712, 8.656], [0.677, 1.518, 10.034], [8.264, 9.254, 5.645], [8.089, 8.006, 0.864], [9.568, 2.899, 6.262], [1.647, 2.382, 2.592], [7.58, 10.371, 10.253], [7.42, 8.583, 3.484], [6.268, 6.216, 3.131], [5.578, 4.656, 5.105], [0.079, 0.436, 6.832], [7.122, 2.531, 5.939], [0.288, 9.279, 4.593], [9.363, 0.722, 1.462], [4.902, 3.8, 2.384], [1.097, 5.542, 8.663], [5.409, 5.32, 10.23], [8.337, 4.711, 4.811], [7.681, 2.248, 10.314], [4.76, 8.894, 7.373], [2.62, 9.96, 3.78], [3.451, 0.387, 6.383], [3.934, 1.812, 4.022], [2.998, 1.495, 9.35], [4.25, 6.893, 4.249], [6.808, 7.319, 5.472], [5.085, 0.117, 9.319], [2.562, 8.139, 5.771], [8.109, 1.168, 8.277], [3.388, 6.641, 9.116], [5.673, 6.395, 7.866], [6.711, 3.725, 8.062], [10.198, 3.349, 1.117], [2.25, 9.55, 8.437], [7.853, 4.663, 0.138], [9.147, 5.962, 1.97]], "Si": [[2.179, 5.737, 9.794], [5.023, 6.626, 9.321]]}}, "structure_relaxed_by_dft": {"cubic_cell_side_angstrom": 10.502, "positions_angstrom": {"Al": [[9.155, 9.539, 0.656], [9.616, 10.332, 5.385], [8.187, 2.766, 7.478], [8.389, 6.322, 0.379], [2.739, 0.895, 2.763], [5.133, 2.063, 2.747], [0.565, 2.152, 6.64], [9.923, 5.331, 8.259], [4.246, 4.391, 0.806], [1.659, 3.582, 3.907], [6.337, 9.317, 9.463], [0.786, 8.088, 5.804], [6.142, 7.871, 7.057], [9.087, 8.083, 8.412], [4.378, 1.331, 10.396], [0.561, 9.827, 8.247], [8.467, 2.89, 4.806], [8.266, 1.352, 2.673], [3.582, 9.519, 5.197], [5.794, 3.596, 6.493], [1.127, 9.192, 2.903], [3.406, 1.996, 5.691], [0.513, 1.581, 1.319], [9.82, 5.68, 5.113], [6.479, 3.835, 9.809], [3.791, 10.265, 8.048], [4.587, 5.243, 3.506], [9.064, 3.345, 10.322], [9.518, 4.314, 2.476], [6.933, 5.66, 4.647], [5.708, 7.842, 3.853], [2.531, 6.647, 4.471], [8.774, 7.653, 2.585]], "B": [[7.987, 8.181, 4.806], [7.787, 1.06, 9.564], [2.438, 6.63, 1.743], [1.683, 1.873, 9.194]], "Li": [[3.257, 3.344, 8.409], [6.681, 10.389, 4.381], [3.024, 7.872, 7.677]], "O": [[6.575, 1.13, 2.887], [1.661, 6.562, 0.607], [2.854, 4.852, 4.115], [1.719, 2.523, 5.361], [1.998, 7.425, 2.814], [1.473, 2.568, 8.036], [5.501, 7.938, 10.097], [2.824, 4.301, 10.224], [10.071, 8.758, 2.077], [9.883, 9.339, 9.511], [8.994, 7.192, 4.37], [4.225, 2.991, 6.834], [5.178, 9.345, 4.562], [4.098, 1.115, 1.596], [9.159, 6.567, 9.324], [7.386, 8.547, 8.176], [10.453, 8.399, 7.301], [8.988, 1.104, 4.334], [3.596, 5.868, 1.809], [8.369, 3.078, 2.97], [5.1, 2.916, 10.428], [0.111, 4.427, 3.855], [9.383, 5.938, 6.784], [1.433, 0.08, 1.772], [0.914, 6.461, 5.199], [9.361, 3.693, 8.65], [0.68, 1.538, 10.031], [8.257, 9.265, 5.634], [8.091, 7.998, 0.859], [9.559, 2.903, 6.252], [1.647, 2.38, 2.594], [7.571, 10.355, 10.252], [7.411, 8.576, 3.472], [6.258, 6.215, 3.122], [5.575, 4.665, 5.098], [0.082, 0.442, 6.832], [7.115, 2.535, 5.925], [0.295, 9.278, 4.593], [9.358, 0.727, 1.453], [4.894, 3.798, 2.389], [1.087, 5.538, 8.655], [5.405, 5.305, 10.23], [8.332, 4.712, 4.783], [7.674, 2.245, 10.301], [4.761, 8.884, 7.394], [2.622, 9.953, 3.775], [3.453, 0.388, 6.385], [3.929, 1.81, 4.024], [3.006, 1.484, 9.339], [4.244, 6.903, 4.233], [6.813, 7.316, 5.467], [5.085, 0.112, 9.319], [2.563, 8.139, 5.767], [8.089, 1.156, 8.262], [3.392, 6.622, 9.117], [5.68, 6.387, 7.863], [6.709, 3.72, 8.057], [10.197, 3.354, 1.124], [2.242, 9.543, 8.432], [7.855, 4.655, 0.138], [9.145, 5.963, 1.965]], "Si": [[2.173, 5.725, 9.786], [5.029, 6.616, 9.323]]}}, "run_times": ["melt and quench on the learned potential PET-MAD-S 1.6 (with VASP's single points, to correct its pressure), 6 runs (98 to 103 atoms): 3,442 to 3,613 s each on 4 vCPUs (Intel Xeon).", "r²SCAN+rVV10 relaxation in VASP, 6 runs (98 to 103 atoms): 218 to 301 s each on 16 vCPUs (AMD EPYC, Intel Xeon).", "r²SCAN response to a field in VASP, 4 runs (98 to 103 atoms): 403 to 810 s each on 16 vCPUs (AMD EPYC, Intel Xeon).", "r²SCAN+rVV10 force constants in VASP, 4 runs (98 to 103 atoms): 568 to 941 s each on 16 vCPUs (AMD EPYC).", "r²SCAN+rVV10 elastic constants in VASP, 6 runs (98 to 103 atoms): 676 to 1,007 s each on 16 vCPUs (AMD EPYC, Intel Xeon).", "HSE06 levels in VASP, 4 runs (98 to 103 atoms): 79 to 141 s each on 16 vCPUs (AMD EPYC, Intel Xeon).", "r²SCAN optical spectrum in VASP, 4 runs (98 to 103 atoms): 390 to 502 s each on 16 vCPUs (AMD EPYC)."]}